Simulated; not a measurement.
{"title": "Ligand's substitution by a radical, on α-cristobalite SiO₂(101) with 4.9 single silanols per nm²: first Hf(NEtMe)₄ binds at O–H and loses NEtMe as HNEtMe; and in this step the radical OH replaces the grafted group's NEtMe, which leaves as a radical", "sort": "ligand's substitution by a radical", "process": "Steps of this sort occur in a plasma's half-cycle of atomic layer deposition. These molecules and this surface are one of many combinations that were calculated for comparison, and need not be a working process.", "equation": "O–Hf(NEtMe)₃* + OH → O–Hf(NEtMe)₂(OH)* + NEtMe", "notation": "A star marks what is bound to the surface. The atoms before a grafted atom count the surface's hydrogens that its ligands have taken, and it may be bonded to more. NEtMe is ethylmethylamido.", "surface": "α-cristobalite SiO₂(101) with 4.9 single silanols per nm², carrying the product of O–H* + Hf(NEtMe)₄ → O–Hf(NEtMe)₃* + HNEtMe. Its Hf atom is bonded to one O and one OH of the face's own", "molecules": ["Hf(NEtMe)₄, tetrakis(ethylmethylamido)hafnium (TEMAH)", "OH, hydroxyl radical"], "series": [{"series": "on several surfaces: first Hf(NEtMe)₄ binds at X–H and loses NEtMe as HNEtMe; and in this step the radical OH replaces the grafted group's NEtMe, which leaves as a radical", "what_changes": "the surface", "here": "α-cristobalite SiO₂(101) with 4.9 single silanols per nm²"}, {"series": "on α-cristobalite SiO₂(101) with 4.9 single silanols per nm²: first M(NEtMe)₄ binds at O–H and loses NEtMe as HNEtMe; and in this step the radical OH replaces the grafted group's NEtMe, which leaves as a radical", "what_changes": "the central atom M", "here": "Hf"}, {"series": "on α-cristobalite SiO₂(101) with 4.9 single silanols per nm²: first HfL₄ binds at O–H and loses L as HL; and in this step the radical OH replaces the grafted group's L, which leaves as a radical", "what_changes": "the ligand L", "here": "NEtMe"}, {"series": "on α-cristobalite SiO₂(101) with 4.9 single silanols per nm²: first Hf(NEtMe)₄ binds at O–H and loses NEtMe as HNEtMe; and in this step the radical R replaces the grafted group's NEtMe, which leaves as a radical", "what_changes": "the radical R", "here": "OH"}], "method": {"slab": "The slab was cut from the bulk crystal, with two sheets of tetrahedra. Its lowest layers are held at the bulk's places, and their cut bonds are capped with H. Its top was annealed with the learned potential PET-MAD-S 1.6, and r²SCAN+rVV10 then chose among several forms. The cell has r²SCAN+rVV10's own lattice constants. For this record DFT relaxed all but the 40 held atoms of the slab's 148 (HfSi₃₂C₉H₃₉N₃O₆₄), in a periodic cell of 12.86 by 12.86 Å at 99° (1.63 nm²) that is 25 Å high.", "dft": "Plane-wave PAW DFT in our DFT code, with a cutoff of 540 eV (around which the plane waves fade out), the Γ point alone, Gaussian smearing of 0.01 eV and a dipole correction. Each gas is one molecule in a box, at the same cutoff. Structures were converged on r²SCAN+rVV10's own forces, to 0.03 eV/Å unless a doubt says otherwise, by our optimiser, in which a learned potential only chooses the next point. Each energy is then a single point with a search for lower electronic states, magnetic ones included. The values in HSE06-D3(BJ), rev-vdW-DF2, RPBE and ωB97M-V are such single points on r²SCAN+rVV10's structures, and not those methods' own minima or saddles. RPBE has no dispersion term, so can put a state that dispersion binds, as it does a large adsorbed molecule, far too high. The values on a finer k-mesh are single points on the same structures. VASP 6.6.1 repeated r²SCAN+rVV10's single points, with its own PAW datasets and a cutoff of 600 eV.", "search": "Paths were searched with the potential PET-MAD (PET-MAD-S 1.6, learned from r²SCAN without spin), with D3(BJ) added. From 3 choices of reacting atoms it relaxed 219 poses with the bonds half made, tried to climb from 43 of them to saddles, and drove the bonds from 52 other starts, and found 1 path. One of the lowest paths was then tried in DFT. A path, or another reaction altogether, may exist.", "zero_point_terms": "They are harmonic, from the vibrations of 20 atoms at and around the reacting bonds, with all the others held. Each is for r²SCAN+rVV10's own states, and needn't suit a method whose value is between others.", "warnings": "The optimiser's points go through the program's interface for dynamics, which can warn of a trajectory's energy whenever the search jumps to an unrelated structure. A real change of electronic state at a given structure shows against its single point, and is then listed as a doubt."}, "known_errors": ["This sort of step hasn't been checked against measurements. Where 17 of our saddles' energies from the gas were set against experiments, mostly for small molecules on silicon and metals, r²SCAN+rVV10 was off by 0.38 eV on average (70% of their mean size), and too low in 16. On the same structures the error was 0.30 eV (55%) in rev-vdW-DF2, 0.28 eV (51%) in RPBE.", "In 97 random steps of this kind, searched with one potential, a second search with twice the tries found a path more than 0.1 eV lower, or one with no barrier, in 16, where barriers averaged 0.9 eV. Three slower ones hadn't ended, and neither search can find a mechanism that wasn't among its routes.", "On our structures, mostly of non-metals, VASP's single points repeated 133 of r²SCAN+rVV10's barriers to 0.008 eV on average (1% of their mean size), and 159 reaction energies to 0.012 eV (1%). A finer k-mesh moved such values by under 0.01 eV on average (under 1%), and by 0.17 eV at most.", "Energies are electronic ones, extrapolated to no smearing, with no zero-point, thermal or entropy terms and no spin–orbit coupling. They hold for this slab and coverage, and the slab's size wasn't varied for this case."], "reacting_bonds": {"where_the_product's_search_began": "at the grafted Hf", "bonds_to_form": ["Hf112–O149"], "bonds_to_break": ["Hf112–N115"]}, "outcome": "No path for this step was found, so the barrier is unknown. One search ended thus: “The path has a hump, at which no saddle was found.” The product is the lowest that a separate search with the potential found, relaxed by DFT.", "values": [{"quantity": "barrier", "definition": "No path was found.", "eV": null}, {"quantity": "reaction energy", "definition": "The energy of the products apart less that of the reactants apart. It's negative where the step releases energy.", "eV": {"r²SCAN+rVV10": -1.75, "HSE06-D3(BJ)": -1.65, "rev-vdW-DF2": -1.79, "RPBE": -2.37, "ωB97M-V": -1.61, "r²SCAN+rVV10 on a finer k-mesh": -1.75, "r²SCAN+rVV10 in VASP": -1.74}, "agreement": "The slab's 4 methods with dispersion agree on the sign, and span 0.18 eV, or 10% of r²SCAN+rVV10's value. RPBE, without dispersion, has the same sign as r²SCAN+rVV10.", "zero_point_term_to_add_eV": {"r²SCAN+rVV10": 0.0}}], "states": {"about": "All of these are r²SCAN+rVV10's, unless a key names another method. An atom's number is its place in the cell, and a bonded neighbour is any atom within about 1.3 times the sum of the covalent radii, which at a saddle can be a mere contact. Stiff vibrations are the harmonic ones above 1300 cm⁻¹, of the atoms around the reacting bonds alone. Atoms' moments are Hirshfeld's. A slab's gap and edges are those of the whole thin slab at its k-points, surface states and underside included, so they aren't the material's own. Where a molecule has no bound empty level, its LUMO is a state of its box. The dipole is the whole cell's, and is positive where its positive end is on top.", "in_order": [{"state": "the surface before the step", "is": "a minimum", "lengths_Å": {"Hf112–N115": 2.11}, "bonded_neighbours_Å": {"Hf112": "O98 1.99, O104 2.53, N127 2.03, N139 2.04, N115 2.11", "N115": "C116 1.46, C114 1.48, Hf112 2.11"}, "bader_charges_e": {"Hf112": 2.52, "N115": -1.26}, "gap_eV": {"r²SCAN+rVV10": 3.57, "HSE06-D3(BJ)": 4.36}, "band_edges_from_the_vacuum_eV": {"r²SCAN+rVV10": {"highest_filled": -4.76, "lowest_empty": -1.2}, "HSE06-D3(BJ)": {"highest_filled": -5.38, "lowest_empty": -1.02}}, "dipole_e_Å": 0.29}, {"state": "the arriving gas", "is": "a molecule of HO", "stiff_vibrations_per_cm": [3717], "bonded_neighbours_Å": {"O149": "H150 0.97"}, "bader_charges_e": {"O149": -0.56}, "moments_muB": {"molecule": 1.0, "O149": 0.96}, "homo_lumo_gap_eV": {"r²SCAN+rVV10": 2.34, "HSE06-D3(BJ)": 4.1}}, {"state": "the surface after the step", "is": "a minimum", "lengths_Å": {"Hf112–O149": 2.01}, "stiff_vibrations_per_cm": [3759, 3851], "bonded_neighbours_Å": {"Hf112": "O98 1.98, O149 2.01, O104 2.57, N127 2.01, N139 2.03", "O149": "H150 0.96, Hf112 2.01"}, "bader_charges_e": {"Hf112": 2.56, "O149": -1.26}, "gap_eV": {"r²SCAN+rVV10": 3.64, "HSE06-D3(BJ)": 4.45}, "band_edges_from_the_vacuum_eV": {"r²SCAN+rVV10": {"highest_filled": -5.01, "lowest_empty": -1.37}, "HSE06-D3(BJ)": {"highest_filled": -5.64, "lowest_empty": -1.19}}, "dipole_e_Å": 0.16}, {"state": "the leaving gas", "is": "a molecule of C₃H₈N", "bonded_neighbours_Å": {"N115": "C116 1.43, C114 1.43"}, "bader_charges_e": {"N115": -0.79}, "moments_muB": {"molecule": 1.0, "N115": 0.74}, "homo_lumo_gap_eV": {"r²SCAN+rVV10": 3.26, "HSE06-D3(BJ)": 4.34}}]}, "structures": {"about": "Positions in Å of the reacting groups and the atoms that hold them, with the vacuum along +z. The slab is periodic in its plane, so two bonded atoms may be printed a cell apart. The minima and saddles are r²SCAN+rVV10's.", "the surface before the step": "O98 1.57 11.29 13.78; O104 4.61 11.69 14.20; Hf112 2.44 11.77 15.51; C113 1.65 15.27 17.42; C114 2.71 14.18 17.27; N115 2.94 13.78 15.86; C116 4.01 14.59 15.29; H117 0.68 14.90 17.09; H118 1.90 16.15 16.83; H119 1.57 15.58 18.47; H120 3.66 14.51 17.70; H121 2.40 13.31 17.86; H122 3.85 15.66 15.49; H123 4.05 14.48 14.21; H124 5.00 14.33 15.70; N127 0.74 11.72 16.61; N139 3.55 10.45 16.59", "the surface after the step": "O98 1.53 11.16 13.85; O104 4.64 11.68 14.20; Hf112 2.45 11.63 15.53; N127 0.84 11.60 16.74; N139 3.64 10.31 16.53; O149 2.85 13.60 15.56; H150 3.69 13.98 15.28"}, "run_times": ["search for the lowest product with the learned potential PET-MAD and D3(BJ), 2 runs (150 to 161 atoms): 636 to 1,077 s each on 16 vCPUs (AMD EPYC).", "first guesses at the step's saddles with the learned potential PET-MAD and D3(BJ) (161 atoms): 890 s on 16 vCPUs (AMD EPYC).", "relaxations with a learned potential, and not DFT (148 atoms): 71 s on one shared H100.", "checks of the proposed structures with the learned potential PET-MAD and D3(BJ) (161 atoms): 67 s on 8 vCPUs (Intel Xeon).", "r²SCAN+rVV10 relaxation in our DFT code, with the learned potential PET-MAD choosing the steps, 10 runs (112 to 148 atoms): 32 to 630 s each on 16 vCPUs (AMD EPYC, Intel Xeon).", "r²SCAN+rVV10 single point in our DFT code, with a search for lower electronic states, 12 runs (112 to 148 atoms): 43 to 755 s each on 16 vCPUs (AMD EPYC, Intel Xeon).", "r²SCAN+rVV10 relaxation of a molecule in our DFT code, with the learned potential PET-MAD choosing the steps (49 atoms): 60 s on 16 vCPUs (AMD EPYC).", "r²SCAN+rVV10 single point of a molecule in our DFT code, with a search for lower electronic states (49 atoms): 68 s on 16 vCPUs (AMD EPYC).", "search for the step's paths with the learned potential PET-MAD and D3(BJ) (150 atoms): 26,257 s on 16 vCPUs (AMD EPYC).", "r²SCAN+rVV10 relaxation of a molecule in our DFT code, with the learned potential PET-MAD choosing the steps, 2 runs (2 to 12 atoms): 30 to 122 s each on 8 vCPUs (AMD EPYC).", "r²SCAN+rVV10 single point of a molecule in our DFT code, with a search for lower electronic states, 4 runs (2 to 12 atoms): 20 to 86 s each on 8 vCPUs (AMD EPYC, Intel Xeon).", "r²SCAN+rVV10 search for saddles and their ends in our DFT code, with the learned potential PET-MAD choosing the steps, 2 runs (150 atoms): 5,418 to 7,766 s each on 16 vCPUs (AMD EPYC).", "rev-vdW-DF2 single point of a molecule in our DFT code, with a search for lower electronic states, 2 runs (2 to 12 atoms): 20 to 61 s each on 8 vCPUs (AMD EPYC, Intel Xeon).", "RPBE single point of a molecule in our DFT code, with a search for lower electronic states, 2 runs (2 to 12 atoms): 9 to 23 s each on 8 vCPUs (AMD EPYC, Intel Xeon).", "HSE06-D3(BJ) single point of a molecule in our DFT code, with a search for lower electronic states, 2 runs (2 to 12 atoms): 11 to 38 s each on 8 vCPUs (AMD EPYC, Intel Xeon).", "ωB97M-V single point of a molecule in our DFT code, with a search for lower electronic states, 2 runs (2 to 12 atoms): 33 to 123 s each on 8 vCPUs (AMD EPYC, Intel Xeon).", "rev-vdW-DF2 single point in our DFT code, with a search for lower electronic states, 2 runs (138 to 148 atoms): 67 to 84 s each on 16 vCPUs (Intel Xeon).", "RPBE single point in our DFT code, with a search for lower electronic states, 2 runs (138 to 148 atoms): 48 to 58 s each on 16 vCPUs (AMD EPYC).", "HSE06-D3(BJ) single point in our DFT code, with a search for lower electronic states (148 atoms): 14 s on one H200.", "ωB97M-V single point in our DFT code, with a search for lower electronic states (148 atoms): 34 s on one H200.", "HSE06-D3(BJ) single point in our DFT code, with a search for lower electronic states (138 atoms): 231 s on 16 vCPUs (AMD EPYC).", "ωB97M-V single point in our DFT code, with a search for lower electronic states (138 atoms): 901 s on 16 vCPUs (Intel Xeon).", "r²SCAN+rVV10 force constants by finite differences in our DFT code, 2 runs (138 to 148 atoms): 796 to 2,170 s each on 16 vCPUs (AMD EPYC, AMD EPYC 9755).", "r²SCAN+rVV10 force constants by finite differences in our DFT code, 2 runs (2 to 12 atoms): 64 to 578 s each on 8 vCPUs (AMD EPYC, Intel Xeon)."]}